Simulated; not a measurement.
{"formula": "Na4MgGe2Se6", "space_group": "C2", "property": "second-order optical susceptibility", "method": {"name": "r²SCAN perturbation theory to third order, for the electrons at low frequency with the ions held", "program": "The DFT code, with our own scripts for the figures over directions", "known_error": "In our tests on 17 crystals with gaps over 1.5 eV in r²SCAN, a main entry was typically 15% from the one measured with infrared light and at worst 3 times it, in NaNO₂, and small entries were far rougher."}, "notes": ["The response has local fields but no excitons, and keeps r²SCAN's own gap, which is about 2.4 eV on its k-mesh, though a mesh can miss the band edges.", "d is half of χ⁽²⁾, in Voigt's notation with x along a, y along b and z normal to both. Symmetry, and Kleinman's at low frequency, gives the entries that aren't listed, and all change sign in the inverted crystal.", "A powder's d is Kurtz and Perry's root mean square over orientations, which ignores phase matching. The largest d is a size, without its sign.", "Miller's ratio is the powder's d over the cube of the mean linear susceptibility.", "The remaining notes are on the crystal's structure and ground state.", "The gap in r²SCAN is typically 20 to 30% too narrow, by our tests."], "structure": {"cell": {"a": 7.74, "b": 11.987, "c": 7.103, "beta": 106.85}, "sites": [["Na", "2a", 0, 0, 0], ["Na", "2a", 0, 0.3093, 0], ["Na", "2a", 0, 0.6753, 0], ["Na", "2b", 0, 0.8465, 0.5], ["Mg", "2b", 0, 0.485, 0.5], ["Ge", "4c", 0.1627, 0.1617, 0.5562], ["Se", "4c", 0.2255, 0.504, 0.2507], ["Se", "4c", 0.2292, 0.6507, 0.7207], ["Se", "4c", 0.2326, 0.3313, 0.7354]], "relaxed_in": "r²SCAN", "starting_structure": "a calculated one from the Materials Project"}, "values": {"powder_d_pm_per_V": 4.89, "largest_d_with_pump_and_harmonic_polarised_alike_pm_per_V": 11.8, "light_polarised_for_that_d": "along b", "d_pm_per_V": {"d22": 11.8, "d23": -2.59, "d16": -1.66, "d14": 0.86}, "refractive_indices_for_light_polarised": {"at θ = 14° from z and φ = 0° from x": 2.181, "at θ = 76° from z and φ = 180° from x": 2.255, "along b": 2.328}, "miller_ratio_pm_per_V": 0.072}, "ground_state": {"method": "r²SCAN", "program": "dft", "energy_above_hull_meV_per_atom": 0, "magnetic_order": "none"}, "run_times": {"this_property": ["r²SCAN DFPT Raman tensors and χ⁽²⁾ with their ground state (13 atoms, 4×4×4 k-mesh, further k-points of its own for the field's response): 8.7 min on 16 vCPUs (AMD EPYC)."]}}